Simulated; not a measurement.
{"formula": "Ba2Pt4ZnSn3", "space_group": "P-4m2", "property": "plasma frequency and Fermi velocity", "method": {"name": "r²SCAN", "program": "The DFT code and BoltzTraP2 26.3.1", "known_error": "In our tests on 28 metals, its plasma frequencies missed the measured ones by 13% in the median and were mostly too high, most of all in the magnets Fe and FeSn, at 1.7 and 2.6 times the measured."}, "notes": ["BoltzTraP2 interpolated the bands from 594 irreducible k-points. The sums over the Fermi surface are at 300 K, without spin–orbit coupling. The plasma frequency is Drude's, unscreened. All electrons are taken to have one mean free path λ, which isn't calculated. Correlations that make electrons heavier are left out."], "structure": {"cell": {"a": 4.735, "c": 10.52}, "sites": [["Ba", "2g", 0, 0.5, 0.2515], ["Pt", "1a", 0, 0, 0], ["Pt", "1b", 0.5, 0.5, 0], ["Pt", "2g", 0, 0.5, 0.6198], ["Zn", "1c", 0.5, 0.5, 0.5], ["Sn", "1d", 0, 0, 0.5], ["Sn", "2g", 0, 0.5, 0.8774]], "relaxed_in": "r²SCAN", "starting_structure": "a calculated one from the Alexandria database"}, "values": {"plasma_frequency_eV": 3.97, "rms_fermi_velocity_1e5_m_per_s": 5.18, "resistivity_times_mean_free_path_1e-16_ohm_m2": 17.2, "lowest_plasma_frequency_eV": 2.91, "highest_plasma_frequency_eV": 4.41, "resistivity_times_mean_free_path_along_best_axis_1e-16_ohm_m2": 13.9, "resistivity_times_mean_free_path_along_worst_axis_1e-16_ohm_m2": 32.8}, "ground_state": {"method": "r²SCAN", "program": "dft", "energy_above_hull_meV_per_atom": 39, "magnetic_order": "none"}, "notes_on_the_results": {"notes": ["The plasma frequency is 4.41 eV in the ab plane and 2.91 along c, with a root mean square of 3.97. On their own k-mesh, these sums have 0.53 states per eV and atom at the Fermi level.", "The resistivity times λ is 13.9 × 10⁻¹⁶ Ω m² in the ab plane and 32.8 along c, with a harmonic mean of 17.2."]}, "run_times": {"this_property": ["r²SCAN single point with band energies (10 atoms, 196 k-points, bands at 40 k-points): 31 s on 4 vCPUs (AMD EPYC).", "r²SCAN single point with band energies, 6 runs (10 atoms, 196 k-points): from 17 s (bands at 105 k-points) to 44 s (bands at 320 k-points) on 16 vCPUs (AMD EPYC), summing to 3.2 min.", "BoltzTraP2, band interpolation and Boltzmann transport, 4 runs (10 atoms, 7 bands): from 4 s (40 irreducible k-points) to 6 s (594 irreducible k-points) on 4 vCPUs (AMD EPYC), summing to 20 s.", "Together these used 55 vCPU-minutes."]}}